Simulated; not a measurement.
{"material": "amorphous SiO₂/largely crystalline HfO₂ with an oxide layer of 75% Sr and 25% Ho", "family": "dipole layers between amorphous silica and largely crystalline hafnia", "design": {"dopant": "Sr", "codopant": "Ho", "share": 25}, "added_cations_1e14_per_cm2": {"Ho": 1.81, "Sr": 5.44}, "method": "Learned potentials made this structure. NEP89 quenched the two films, and PET-MAD relaxed them, and then, with every mass set to 25 u, melted the middle of the stack at 5000 K, held it at 3200 K for 4.5 ps, cooled it to 1400 K in 9 ps and then to 100 K, and relaxed it. r²SCAN in our DFT code at 500 eV (PAW, Γ point, dipole correction) then relaxed it for up to 12 steps, towards 0.12 eV/Å. Atoms tagged 0 stayed where the potentials put them, and those tagged 2 moved as one body. The undoped stacks' and crystalline oxides' values were calculated beforehand in our DFT code, with the same PAW files. A threshold shift is the vacuum step of a blank, which is the same stack with a layer of HfO₂, less this stack's. The learned potential is poor for open 4f shells, so it melted Y in place of Ho, and only the DFT relaxation tells the two apart. There Ho is trivalent, with its 4f electrons held in the core, so their levels are left out of the gap.", "check_against_measurements": "This method missed its check: for six elements, differences between mean shifts were 0.32 V off, where 0.25 was allowed and predicting no change gives 0.44. That supports a large change's direction, and not its size. The other quantities are unchecked. No measured shift was compared for Ho. Measured with Sr alone, in other stacks: the most negative of five caps of unknown dose (Kirsch et al., Applied Physics Letters, 2008), whose shifts were 0.25 to 0.6 V in size (Sivasubramani et al., VLSI Symposium 2007).", "limits": "There is no silicon channel, gate metal or fixed charge, and the layer was put at the interface by hand. The potentials have no explicit long-range electrostatics. PET-MAD's energies favour large dipoles more than r²SCAN's do, so it probably exaggerates differences between layers. The slab's free faces can set its gap. The melt's height is fixed by an assumed volume for each oxide, which the added thickness mostly repeats.", "note": "This is one small glass. Its step scatters from glass to glass by 0.6 to 1.2 V, depending on the layer, so only the mean of many is a prediction. A state's shares are as our DFT code divides it among the atoms, and another division would give other shares.", "caution": "Some of these results are doubtful; see the notes after them.", "zero_of_the_shifts": "The blank only adds HfO₂ to HfO₂, which should shift nothing, yet its vacuum step lies 0.26 ± 0.05 V from that of the stack with no layer, for an unknown cause. So the zero of these shifts is unsure by about that much, and those from the blank were mostly more negative than the measured ones.", "threshold_shift_of_all_cells_V": {"mean": -0.954, "standard_error": 0.081, "cells": 128, "mean_from_the_stack_with_no_layer": -0.689}, "r2SCAN": {"vacuum_step_hafnia_less_silica_eV": -2.22, "slab_gap_eV": 2.939, "highest_filled_state_shares": {"O": 0.95, "Si": 0.04, "Hf": 0.0, "Sr": 0.02, "Ho": 0.0}, "lowest_empty_state_shares": {"O": 0.54, "Si": 0.02, "Hf": 0.36, "Sr": 0.06, "Ho": 0.01}, "threshold_shift_V": 0.925, "largest_force_left_eV_per_angstrom": 0.033, "dopants": {"Ho": {"effective_coordination_number": 4.35, "oxygen_bond_angstrom": 2.192, "share_of_its_oxygens_on_Si": 0.78, "share_of_its_oxygens_on_Hf": 0.44}, "Sr": {"effective_coordination_number": 5.09, "oxygen_bond_angstrom": 2.549, "share_of_its_oxygens_on_Si": 0.5, "share_of_its_oxygens_on_Hf": 0.6}}, "Si_O_Si_bridges": 39, "oxygens_on_one_Si": 18, "O_O_bonds": 0}, "structure_from_the_learned_potentials": {"cell_angstrom": [10.5, 10.5, 29.0], "elements": "O O Si O O O O Si O O O Si O O O Si O Si Si O O O O O O O Si O Si Si O O O Si O O Si O Si O Si O O O O Si O O Si O Si O O O O Si O O Si O O Si Si O O Si Si O Si Si O O O O Hf O O O O O O O O O Hf Hf O Hf Hf O O Hf O Hf O O O Hf O Hf Hf O O O O O O Hf Hf O O O Hf Hf O O Hf O Hf O O Hf O O O Hf O O O O Hf Hf O Hf O O O Hf O O O O Hf Hf Sr Ho O O Sr O Sr Sr O O O Sr O Ho Sr O O", "tags": "10001001100001100100101100100110101011111001100111110011100001001111001122121112221222121112211211212121222122111212121122221221111222112111212111111111111111111", "positions_angstrom": [[6.349, 9.333, 9.828], [10.329, 9.98, 5.456], [3.38, 1.358, 6.159], [6.757, 5.049, 8.353], [0.809, 9.262, 9.867], [6.169, 8.656, 5.656], [4.841, 9.188, 7.838], [1.529, 8.426, 11.037], [5.833, 4.147, 12.893], [3.032, 5.545, 5.231], [8.821, 7.913, 5.532], [7.364, 7.682, 6.199], [7.902, 3.769, 6.384], [8.186, 7.531, 10.44], [4.475, 0.83, 9.895], [0.332, 0.782, 6.274], [10.494, 8.426, 7.564], [3.852, 2.231, 9.193], [10.331, 9.633, 8.654], [9.469, 2.91, 8.38], [2.208, 2.612, 15.517], [4.723, 3.605, 8.98], [5.019, 5.956, 10.169], [6.406, 0.919, 8.154], [10.488, 4.592, 6.676], [1.016, 7.548, 5.265], [1.757, 4.103, 10.592], [3.54, 8.05, 5.893], [9.413, 3.357, 6.82], [5.417, 7.994, 13.33], [9.145, 5.026, 17.56], [0.295, 0.471, 7.878], [7.135, 7.467, 17.8], [10.304, 8.426, 5.934], [0.616, 7.429, 11.89], [1.853, 0.997, 5.839], [0.622, 10.084, 13.132], [7.652, 4.597, 15.253], [3.766, 6.452, 11.062], [1.176, 1.114, 13.482], [7.887, 8.327, 16.667], [9.912, 2.078, 5.952], [6.963, 6.157, 5.896], [6.82, 3.884, 10.539], [1.13, 4.733, 9.25], [3.625, 4.202, 5.997], [1.872, 6.428, 7.396], [1.892, 9.632, 12.138], [7.66, 8.5, 9.286], [2.882, 7.694, 10.478], [5.802, 4.661, 9.558], [0.719, 9.161, 14.462], [3.558, 1.579, 7.766], [3.666, 2.724, 5.308], [6.564, 1.724, 12.01], [5.491, 10.349, 8.838], [4.285, 7.034, 12.511], [4.324, 0.111, 5.692], [2.386, 6.914, 5.913], [5.187, 4.408, 6.365], [7.48, 7.823, 7.799], [9.921, 4.036, 12.848], [4.714, 9.126, 6.237], [2.556, 3.998, 7.221], [10.369, 3.233, 14.235], [0.836, 2.036, 14.8], [6.882, 3.296, 12.068], [6.839, 9.317, 15.874], [6.7, 4.818, 6.742], [1.29, 4.928, 7.632], [2.634, 2.718, 10.235], [8.798, 9.737, 9.153], [6.45, 5.608, 23.705], [1.2, 8.362, 21.944], [4.713, 3.095, 19.47], [1.191, 5.634, 21.753], [6.585, 9.571, 20.018], [0.043, 1.089, 15.843], [3.213, 1.486, 19.557], [4.704, 8.364, 21.932], [4.702, 0.389, 21.747], [6.45, 0.358, 23.7], [3.752, 5.218, 15.329], [2.947, 5.609, 23.699], [9.952, 9.482, 22.242], [8.198, 1.645, 23.337], [5.952, 1.565, 19.729], [8.199, 6.894, 23.334], [1.386, 0.657, 19.733], [9.776, 9.666, 20.104], [3.078, 4.264, 20.176], [4.7, 1.647, 23.331], [4.698, 3.112, 21.942], [4.76, 10.459, 19.479], [6.12, 4.378, 19.989], [9.95, 8.047, 23.769], [6.812, 7.175, 13.314], [0.316, 9.64, 16.393], [6.448, 8.049, 23.756], [1.394, 5.191, 19.597], [4.699, 6.899, 23.326], [5.506, 9.543, 13.014], [6.447, 2.799, 23.766], [4.138, 3.286, 17.503], [1.196, 3.11, 21.941], [9.947, 5.605, 23.705], [8.206, 8.359, 21.944], [2.209, 8.095, 18.425], [9.945, 4.229, 22.234], [9.946, 2.797, 23.762], [4.264, 8.478, 18.13], [1.078, 3.766, 18.135], [8.273, 0.466, 19.653], [2.946, 4.23, 22.234], [9.97, 4.527, 20.112], [2.953, 8.048, 23.755], [9.322, 5.483, 15.634], [9.953, 0.356, 23.713], [4.052, 1.652, 16.144], [10.236, 1.726, 19.737], [2.947, 2.798, 23.761], [2.953, 9.481, 22.23], [8.205, 0.383, 21.756], [4.701, 5.634, 21.749], [8.232, 1.894, 18.286], [1.198, 1.645, 23.333], [2.954, 0.357, 23.698], [1.573, 8.049, 16.588], [3.437, 10.295, 15.539], [1.361, 10.076, 18.056], [4.836, 9.165, 16.321], [6.45, 4.23, 22.236], [8.196, 3.106, 21.942], [1.196, 6.896, 23.333], [2.872, 9.46, 20.093], [9.054, 9.306, 17.321], [8.197, 5.633, 21.752], [9.586, 3.339, 18.53], [0.921, 5.363, 15.705], [9.664, 5.556, 13.359], [1.195, 0.387, 21.752], [5.015, 0.42, 17.493], [6.456, 9.482, 22.231], [2.487, 4.57, 16.63], [8.068, 1.686, 9.613], [8.953, 7.573, 12.393], [2.799, 6.021, 18.18], [0.775, 7.096, 19.372], [5.288, 6.56, 19.401], [8.782, 7.426, 15.606], [7.33, 0.533, 13.95], [2.151, 7.031, 14.311], [8.523, 3.356, 12.37], [5.262, 1.769, 14.724], [4.768, 7.724, 14.85], [4.147, 0.91, 12.464], [2.789, 5.167, 11.308], [5.83, 5.366, 14.571], [8.883, 7.049, 19.587], [0.585, 3.82, 11.706], [9.583, 9.896, 12.652]]}, "structure_after_r2SCAN": {"cell_angstrom": [10.5, 10.5, 29.0], "elements": "O O Si O O O O Si O O O Si O O O Si O Si Si O O O O O O O Si O Si Si O O O Si O O Si O Si O Si O O O O Si O O Si O Si O O O O Si O O Si O O Si Si O O Si Si O Si Si O O O O Hf O O O O O O O O O Hf Hf O Hf Hf O O Hf O Hf O O O Hf O Hf Hf O O O O O O Hf Hf O O O Hf Hf O O Hf O Hf O O Hf O O O Hf O O O O Hf Hf O Hf O O O Hf O O O O Hf Hf Sr Ho O O Sr O Sr Sr O O O Sr O Ho Sr O O", "tags": "10001001100001100100101100100110101011111001100111110011100001001111001122121112221222121112211211212121222122111212121122221221111222112111212111111111111111111", "positions_angstrom": [[6.362, 9.329, 9.82], [10.329, 9.98, 5.456], [3.38, 1.358, 6.159], [6.757, 5.049, 8.353], [0.864, 9.269, 9.827], [6.169, 8.656, 5.656], [4.841, 9.188, 7.838], [1.578, 8.27, 10.87], [5.955, 3.892, 12.971], [3.032, 5.545, 5.231], [8.821, 7.913, 5.532], [7.364, 7.682, 6.199], [7.902, 3.769, 6.384], [8.173, 7.468, 10.398], [4.536, 0.829, 9.876], [0.332, 0.782, 6.274], [10.494, 8.426, 7.564], [3.872, 2.219, 9.187], [10.331, 9.633, 8.654], [9.469, 2.91, 8.38], [2.335, 2.252, 15.412], [4.723, 3.605, 8.98], [5.122, 5.912, 10.163], [6.442, 0.886, 8.099], [10.488, 4.592, 6.676], [1.016, 7.548, 5.265], [1.804, 4.071, 10.573], [3.54, 8.05, 5.893], [9.413, 3.357, 6.82], [5.607, 7.762, 13.23], [9.462, 4.758, 17.558], [0.295, 0.471, 7.878], [7.399, 7.126, 17.797], [10.304, 8.426, 5.934], [0.643, 7.2, 11.601], [1.853, 0.997, 5.839], [0.761, 9.775, 13.09], [7.886, 4.724, 15.31], [3.828, 6.401, 10.967], [1.263, 0.817, 13.391], [8.076, 8.202, 16.837], [9.912, 2.078, 5.952], [6.963, 6.157, 5.896], [6.835, 3.775, 10.548], [1.147, 4.725, 9.256], [3.625, 4.202, 5.997], [1.872, 6.428, 7.396], [1.998, 9.331, 12.078], [7.662, 8.479, 9.281], [2.945, 7.585, 10.29], [5.853, 4.595, 9.562], [0.928, 8.848, 14.405], [3.558, 1.579, 7.766], [3.666, 2.724, 5.308], [6.835, 1.565, 11.983], [5.522, 10.34, 8.808], [4.359, 7.025, 12.387], [4.324, 0.111, 5.692], [2.386, 6.914, 5.913], [5.187, 4.408, 6.365], [7.48, 7.823, 7.799], [10.072, 3.905, 12.909], [4.714, 9.126, 6.237], [2.556, 3.998, 7.221], [10.472, 2.918, 14.188], [0.934, 1.699, 14.73], [7.02, 3.16, 12.062], [7.059, 9.012, 15.862], [6.7, 4.818, 6.742], [1.29, 4.928, 7.632], [2.649, 2.687, 10.204], [8.813, 9.708, 9.186], [6.753, 5.183, 23.574], [1.503, 7.937, 21.814], [4.96, 2.733, 19.314], [1.495, 5.21, 21.622], [6.845, 9.191, 19.894], [0.147, 0.695, 15.743], [3.444, 1.089, 19.444], [5.007, 7.939, 21.802], [5.005, -0.036, 21.617], [6.753, -0.067, 23.57], [3.91, 4.937, 15.185], [3.25, 5.185, 23.568], [10.256, 9.057, 22.111], [8.501, 1.22, 23.206], [6.166, 1.204, 19.575], [8.502, 6.469, 23.204], [1.632, 0.198, 19.602], [10.21, 9.295, 20.022], [3.359, 3.892, 20.047], [5.003, 1.222, 23.2], [5.002, 2.688, 21.811], [5.035, 10.108, 19.377], [6.378, 4.009, 19.816], [10.253, 7.622, 23.638], [6.964, 6.878, 13.184], [0.361, 9.186, 16.314], [6.751, 7.625, 23.626], [1.664, 4.785, 19.467], [5.003, 6.474, 23.195], [5.792, 9.324, 13.043], [6.751, 2.374, 23.635], [4.338, 2.932, 17.357], [1.499, 2.685, 21.811], [10.25, 5.18, 23.574], [8.509, 7.934, 21.813], [2.409, 7.698, 18.263], [10.248, 3.804, 22.104], [10.249, 2.372, 23.631], [4.45, 8.03, 17.888], [1.338, 3.369, 17.995], [8.646, 0.018, 19.417], [3.249, 3.805, 22.104], [10.255, 4.085, 20.001], [3.256, 7.624, 23.625], [9.601, 5.461, 15.718], [10.256, -0.068, 23.583], [4.204, 1.293, 16.035], [10.512, 1.315, 19.541], [3.25, 2.374, 23.631], [3.256, 9.057, 22.1], [8.508, -0.042, 21.626], [5.004, 5.209, 21.618], [8.464, 1.564, 18.175], [1.501, 1.221, 23.203], [3.257, -0.067, 23.568], [1.619, 7.608, 16.484], [3.612, 9.952, 15.394], [1.546, 9.662, 17.884], [5.023, 8.85, 16.182], [6.753, 3.806, 22.105], [8.499, 2.681, 21.811], [1.5, 6.471, 23.202], [3.143, 9.024, 19.94], [9.053, 9.305, 17.603], [8.5, 5.208, 21.622], [9.856, 2.952, 18.392], [1.113, 5.014, 15.631], [9.934, 5.435, 13.466], [1.498, -0.038, 21.622], [5.182, 0.065, 17.37], [6.759, 9.057, 22.1], [2.703, 4.206, 16.498], [8.099, 1.627, 9.56], [9.078, 7.35, 12.256], [3.029, 5.629, 18.046], [1.026, 6.681, 19.266], [5.491, 6.21, 19.314], [9.309, 7.53, 15.908], [7.575, 0.319, 13.938], [2.294, 6.672, 14.156], [8.634, 3.394, 12.366], [5.455, 1.43, 14.658], [4.994, 7.396, 14.742], [4.405, 0.66, 12.419], [2.861, 5.123, 11.29], [6.004, 5.205, 14.554], [9.133, 6.492, 19.522], [0.698, 3.742, 11.732], [9.704, 9.552, 12.662]]}, "notes_on_the_results": {"known_limit": "Where our DFT code holds a lanthanide's 4f shell in the core, it uses pslibrary's PAW files with an added f projector. That projector was set by agreement with VASP, so a repeat in VASP isn't wholly independent. "}, "run_times": ["melt and quench of 2 cells with the learned potential PET-MAD, 64 runs (161 atoms): 2,515 to 6,656 s each on 4 vCPUs (AMD EPYC, Intel Xeon).", "r²SCAN relaxation in our DFT code, 128 runs (161 atoms): 128 to 1,848 s each on 16 vCPUs (AMD EPYC, Intel Xeon).", "HSE06 single point in our DFT code, 4 runs (161 atoms): 502 to 836 s each on 16 vCPUs (AMD EPYC, Intel Xeon)."]}